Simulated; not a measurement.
{"formula": "LaMnCoC2", "space_group": "I-4m2", "property": "magnetic ground state among collinear orders", "method": {"name": "r²SCAN", "program": "dft", "known_error": "On metals of V to Ni other than oxides and halides in our tests, it told rightly whether a magnet has a net moment or is an antiferromagnet in 82 of 96, made strong magnets' net moments 14% too large on average, and gave moments to 13 of 22 that have no magnetic order. Its competing phases and elements may have used any of our builds. Put on one zero, their energies agreed within 0.13 meV per atom in nine of ten, but about one magnetic run in fifty ended in another state."}, "notes": ["The moments are spins alone, and a site's is that within a sphere whose radius is about 0.4 of its atom's shortest bond.", "r²SCAN puts the magnetic metals Cr, Fe and Co too low in energy beside many of their compounds, so one that has been made can seem unstable, most of all where that element is among its competing phases.", "Plain r²SCAN's moments in the antiferromagnetic metals that we tested were about right where the measured ones are large, but 1 to 2 μB too high where those are about 2 μB or less. Plain r²SCAN also gives moments, small or large, to many metals that have no magnetic order."], "caution": "Some of these results are doubtful; see the notes after them.", "structure": {"cell": {"a": 3.419, "c": 10.74}, "sites": [["La", "2a", 0, 0, 0], ["Mn", "2c", 0, 0.5, 0.25], ["Co", "2d", 0, 0.5, 0.75], ["C", "4e", 0, 0, 0.3406]], "relaxed_in": "r²SCAN", "starting_structure": "a guess, made by putting other elements into a known structure and scaling its cell"}, "values": {"magnetic_order": "antiferromagnetic", "kind_of_order_is_decided_in_this_method": true, "net_moment_μB_per_formula_unit": 0.0, "site_moments_μB": {"Mn": [1.81, -1.81], "Co": [0.32, -0.32], "C": [0.1, -0.1]}, "list_of_orders": [{"order": "the ground state's order (spins opposed in none of the Mn–Mn pairs at 3.43 Å and all at 5.88 Å)", "energy_meV_per_magnetic_atom": -16.0}, {"order": "spins opposed in none of the Mn–Mn pairs at 3.43 Å and half at 5.88 Å", "energy_meV_per_magnetic_atom": -5.5}, {"order": "parallel spins on Mn with Co opposed", "energy_meV_per_magnetic_atom": 0}, {"order": "spins opposed in half of the Mn–Mn pairs at 3.43 Å and half at 5.88 Å", "energy_meV_per_magnetic_atom": 80}, {"order": "spins opposed in all of the Mn–Mn pairs at 3.43 Å and half at 5.88 Å (1.1 μB on Mn)", "energy_meV_per_magnetic_atom": 131}]}, "ground_state": {"method": "r²SCAN", "program": "dft", "energy_above_hull_meV_per_atom": 127}, "notes_on_the_results": {"notes": ["By their coarse meshes of k-points, the list's energies can be several meV off.", "The crystal's relaxation moved far from the starting structure.", "Spins are parallel out to 4.83 Å, and opposed in all of the Mn–Mn pairs at 5.89 Å and in none at 6.84 Å. The spins form alternating (001) layers, 5.4 Å apart.", "This is the lowest state found from 22 collinear starts. The list's distances and energies, per Mn, are from rougher runs with fewer k-points, on the structure relaxed from parallel spins. With the two compared states relaxed and with the full k-points, this state lies 17.4 meV per Mn below the state whose large Mn spins are parallel. The list leaves out the state without moments, which lies at +169."]}}